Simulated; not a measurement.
{"formula": "C30H44P2PtS2", "space_group": "P-1", "property": "spin–orbit splittings at the band edges", "method": {"name": "r²SCAN with spin–orbit coupling", "program": "dft", "known_error": "In our tests on 11 semiconductors with no atom heavier than tellurium, r²SCAN's split-off energies were typically 5% under the measured ones (in Carrier and Wei, arXiv:cond-mat/0403409), while its gaps are usually too narrow, and its spin splittings have had only one test against measurement (Sakano et al., arXiv:1205.3005)."}, "notes": ["The bands, and so the gap, were made self-consistent with spin–orbit coupling, with no atom moved.", "The crystal has an inversion, which with time reversal keeps every level twofold, so no band's spins are split.", "Coordinates of k are in the reciprocal axes of the conventional cell.", "The remaining notes are on the crystal's structure and ground state.", "In a crystal of molecules, the gap in r²SCAN+rVV10 was typically 35 to 45% narrower than by G₀W₀ in our tests."], "values": {"r²SCAN_gap_without_the_coupling_eV": 2.94, "r²SCAN_gap_with_the_coupling_eV": 2.91, "valence_top_at": "zone-boundary point k = (0.5, −0.5, 0)", "conduction_bottom_at": "zone-boundary point k = (0.5, 0, 0)", "valence_spin_splitting_meV": 0, "valence_spin_splitting_coefficient_α_eV_Å": 0, "conduction_spin_splitting_meV": 0, "conduction_spin_splitting_coefficient_α_eV_Å": 0}, "structure": {"cell": {"a": 8.609, "b": 9.237, "c": 11.064, "alpha": 97, "beta": 103.17, "gamma": 116.78}, "sites": [["Pt", "1a", 0, 0, 0], ["C", "2i", 0.1283, 0.2949, 0.2881], ["C", "2i", 0.1505, 0.1863, 0.3761], ["C", "2i", 0.1707, 0.4285, 0.0752], ["C", "2i", 0.1902, 0.0449, 0.9142], ["C", "2i", 0.2029, 0.7011, 0.5391], ["C", "2i", 0.2437, 0.4597, 0.9625], ["C", "2i", 0.2627, 0.8521, 0.2108], ["C", "2i", 0.2936, 0.8159, 0.3306], ["C", "2i", 0.3061, 0.0696, 0.8601], ["C", "2i", 0.3937, 0.8917, 0.149], ["C", "2i", 0.4051, 0.1291, 0.6721], ["C", "2i", 0.4251, 0.3142, 0.1949], ["C", "2i", 0.4379, 0.1016, 0.7953], ["C", "2i", 0.4389, 0.5103, 0.7188], ["C", "2i", 0.4632, 0.8298, 0.3895], ["P", "2i", 0.185, 0.2616, 0.1417], ["H", "2i", 0.0145, 0.7334, 0.7449], ["H", "2i", 0.0243, 0.39, 0.0467], ["H", "2i", 0.0679, 0.0535, 0.3254], ["H", "2i", 0.0919, 0.6503, 0.5803], ["H", "2i", 0.1065, 0.2051, 0.459], ["H", "2i", 0.1346, 0.8486, 0.1647], ["H", "2i", 0.1897, 0.3436, 0.8891], ["H", "2i", 0.2076, 0.5443, 0.9178], ["H", "2i", 0.2135, 0.429, 0.3369], ["H", "2i", 0.24, 0.6053, 0.5152], ["H", "2i", 0.2413, 0.5433, 0.1533], ["H", "2i", 0.2743, 0.119, 0.6249], ["H", "2i", 0.2935, 0.2168, 0.4123], ["H", "2i", 0.2991, 0.4901, 0.6951], ["H", "2i", 0.3198, 0.8124, 0.6092], ["H", "2i", 0.3658, 0.9186, 0.0561], ["H", "2i", 0.3931, 0.5194, 0.9951], ["H", "2i", 0.4273, 0.2166, 0.2413], ["H", "2i", 0.4416, 0.4142, 0.7661], ["H", "2i", 0.4576, 0.2915, 0.1071], ["H", "2i", 0.467, 0.4886, 0.6288], ["H", "2i", 0.4942, 0.8099, 0.4843], ["S", "2i", 0.1137, 0.7516, 0.3969]], "relaxed_in": "r²SCAN+rVV10", "starting_structure": "a measured one from the Crystallography Open Database"}, "ground_state": {"method": "r²SCAN+rVV10", "program": "dft", "energy_above_hull_meV_per_atom": 147, "magnetic_order": "none"}, "notes_on_the_results": {"notes": ["Without the coupling, neither edge is a threefold level that lies clear of the other bands, so no split-off energy is given.", "The remaining notes are on the crystal's structure and ground state.", "Its volume ends 5% smaller than in the measured structure from which it began. The calculation leaves out thermal and zero-point expansion.", "The crystal's relaxation began in space group P1 with 79 atoms in the primitive cell, and ended within 0.03 Å of the higher symmetry of space group P-1."]}, "run_times": {"this_property": ["r²SCAN single point, 2 runs (79 atoms): 12 s (12 k-points) and 25 s (60 k-points) on 16 vCPUs.", "r²SCAN single point with band energies, 2 runs (79 atoms, 12 k-points): 77 s (bands at 66 k-points) and 79 s (bands at 52 k-points) on 16 vCPUs (Intel Xeon).", "r²SCAN+SOC single point with band energies (79 atoms, 12 k-points, with a search for the band edges over many further k-points): 55 s on 16 vCPUs (Intel Xeon).", "Together these used 66 vCPU-minutes."]}}